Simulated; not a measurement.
{"formula": "CsZnBr3", "space_group": "C2/m", "property": "orbital make-up of the electronic states", "method": {"name": "r²SCAN+rVV10, with Löwdin's projections of the states", "program": "our DFT code", "known_error": "In our tests on 61 crystals, our DFT code and VASP agreed within 0.05 eV on a centre and 1 point on a share nine times in ten, but another choice of orbitals often changes a share by 10 to 60% of itself, and typically moves a centre by 0.1 eV, or by 0.3 for an early metal's d and 0.7 for a metal's p."}, "notes": ["Our DFT code projects the states on free atoms' orbitals, made orthogonal by Löwdin's method, and our own script averages over energy, so counts and shares are approximate.", "A shell's centre is the mean energy of the middle 80% of its filled states, over all its element's atoms, and its marks are the means around their 10% and 90% points. Its count includes its share of the bonds, so a formally empty shell has one too.", "In our tests against measurement (in arXiv:1505.05245 and arXiv:2007.11150), r²SCAN put the d states of Zn and Cd 1.6 to 3.2 eV too high.", "Energies are from the valence-band top, and states are counted down to −17 eV. A shell may have gaps between its marks, so its centre is a mean and needn't be a level. Weight in a distant band can pull a mark far out, and the centre too.", "The shares of the highest filled and the lowest empty state are means over any states that are degenerate with them. Those within 0.3 eV can differ, since a flatter band nearby can outweigh that state.", "The empty d shell of Cs isn't projected on, so the other atoms' shares take in part of that weight.", "These states are calculated without spin–orbit coupling, which would split Br 4p and Cs 5p.", "The remaining notes are on the crystal's structure and ground state.", "The gap of a halide in r²SCAN+rVV10 is typically 25 to 35% too narrow, by our tests."], "caution": "Some of these results are doubtful; see the notes after them.", "structure": {"cell": {"a": 11.791, "b": 10.12, "c": 5.748, "beta": 90.12}, "sites": [["Cs", "4i", 0.1777, 0, 0.7397], ["Zn", "4g", 0, 0.3379, 0], ["Br", "4i", 0.3912, 0, 0.2294], ["Br", "8j", 0.1194, 0.2111, 0.2426]], "relaxed_in": "r²SCAN+rVV10", "starting_structure": "a calculated one from the Open Quantum Materials Database"}, "values": {"filled_shells": {"Cs 5p": {"electrons_per_atom": 6.0, "centre_eV": -6.59, "lower_mark_eV": -6.7, "upper_mark_eV": -6.5}, "Zn 3d": {"electrons_per_atom": 10.0, "centre_eV": -5.45, "lower_mark_eV": -5.6, "upper_mark_eV": -4.8}, "Br 4p": {"electrons_per_atom": 5.7, "centre_eV": -1.24, "lower_mark_eV": -3.4, "upper_mark_eV": -0.3}}, "shares_within_0.3_eV_of_the_valence_band_top_percent": {"Br 4p": 97, "Zn 3d": 2, "the rest": 1}, "shares_within_0.3_eV_of_the_conduction_band_bottom_percent": {"Br 4p": 16, "the rest": 84}, "shares_of_the_highest_filled_state_percent": {"Br 4p": 96, "Zn 3d": 3, "the rest": 1}, "shares_of_the_lowest_empty_state_percent": {"Br 4p": 12, "the rest": 87}}, "ground_state": {"method": "r²SCAN+rVV10", "program": "our DFT code", "energy_above_hull_meV_per_atom": 0, "magnetic_order": "none"}, "notes_on_the_results": {"notes": ["The highest energy at which Cs 5p holds most of the states is −6.49 eV, and the next band begins 0.90 eV above that.", "The rest of the states lies in shells that aren't named, such as most elements' outer s, or in no orbital, as between the atoms. At the conduction-band bottom it is so large that the named shells are a poor description. Most metals' empty p shells aren't projected on, so their neighbours' counts and shares take in part of that weight.", "The remaining notes are on the crystal's structure and ground state.", "Learned potentials relaxed some other structures of this formula and put them higher, and DFT didn't calculate them, so one may still be lower."]}, "run_times": {"this_property": ["Our DFT code, r²SCAN+rVV10 single point with density of states (10 atoms, 80 k-points, 640-point k-mesh for the density of states): 15 s on 16 vCPUs (AMD EPYC)."]}}